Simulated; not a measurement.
{"formula": "RbMnRhAs2", "space_group": "I-4m2", "property": "band gap", "method": {"name": "HSE06, without phonons or spin–orbit coupling", "program": "dft", "known_error": "In our tests HSE06 closed several narrow gaps, of up to 0.3 eV, and an optical one of 0.75 eV. A zero can also be false where the real crystal has a lower symmetry."}, "notes": ["The run keeps the crystal's symmetry, so it could miss a gap that needs orbitals or charges to order.", "The remaining notes are on the crystal's structure and ground state.", "r²SCAN can give a metal moments that are too large, or that the real one lacks, and can choose the wrong order."], "structure": {"cell": {"a": 3.949, "c": 14.597}, "sites": [["Rb", "2a", 0, 0, 0], ["Mn", "2c", 0, 0.5, 0.25], ["Rh", "2d", 0, 0.5, 0.75], ["As", "4e", 0, 0, 0.349]], "relaxed_in": "r²SCAN", "starting_structure": "a calculated one from the Open Quantum Materials Database"}, "values": {"band_gap_eV": 0.0}, "ground_state": {"method": "r²SCAN", "program": "dft", "energy_above_hull_meV_per_atom": 83, "band_gap_eV": 0.0, "magnetic_order": "antiferromagnetic"}, "run_times": {"this_property": ["HSE06 single point with band energies (10 atoms, 98 k-points, bands at 3 k-points, spin-polarised): 3.2 min on 16 vCPUs (Intel Xeon).", "HSE06 single point (10 atoms, 98 k-points, spin-polarised): 4.0 min on 16 vCPUs (Intel Xeon).", "Together these used 1.9 vCPU-hours."]}}